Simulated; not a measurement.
{"formula": "SrPdGaSi2", "space_group": "I-4m2", "property": "plasma frequency and Fermi velocity", "method": {"name": "r²SCAN", "program": "The DFT code and BoltzTraP2 26.3.1", "known_error": "In our tests on 28 metals, its plasma frequencies missed the measured ones by 13% in the median and were mostly too high, most of all in the magnets Fe and FeSn, at 1.7 and 2.6 times the measured."}, "notes": ["BoltzTraP2 interpolated the bands from 210 irreducible k-points. The sums over the Fermi surface are at 300 K, without spin–orbit coupling. The plasma frequency is Drude's, unscreened. All electrons are taken to have one mean free path λ, which isn't calculated. Correlations that make electrons heavier are left out."], "values": {"plasma_frequency_eV": 4.55, "rms_fermi_velocity_1e5_m_per_s": 7.98, "resistivity_times_mean_free_path_1e-16_ohm_m2": 19.4, "lowest_plasma_frequency_eV": 3.62, "highest_plasma_frequency_eV": 4.95, "resistivity_times_mean_free_path_along_best_axis_1e-16_ohm_m2": 17.2, "resistivity_times_mean_free_path_along_worst_axis_1e-16_ohm_m2": 26.3}, "structure": {"cell": {"a": 4.251, "c": 10.342}, "sites": [["Sr", "2a", 0, 0, 0], ["Pd", "2c", 0, 0.5, 0.25], ["Ga", "2d", 0, 0.5, 0.75], ["Si", "4e", 0, 0, 0.3829]], "relaxed_in": "r²SCAN", "starting_structure": "a calculated one from the Alexandria database"}, "ground_state": {"method": "r²SCAN", "program": "dft", "energy_above_hull_meV_per_atom": 7, "magnetic_order": "none"}, "notes_on_the_results": {"notes": ["The plasma frequency is 4.95 eV in the ab plane and 3.62 along c, with a root mean square of 4.55. On their own k-mesh, these sums have 0.23 states per eV and atom at the Fermi level.", "The resistivity times λ is 17.2 × 10⁻¹⁶ Ω m² in the ab plane and 26.3 along c, with a harmonic mean of 19.4."]}, "run_times": {"this_property": ["r²SCAN single point with band energies, 3 runs (5 atoms, 512 k-points): from 13 s (bands at 89 k-points) to 29 s (bands at 320 k-points) on 4 vCPUs (AMD EPYC), summing to 61 s.", "BoltzTraP2, band interpolation and Boltzmann transport, 2 runs (5 atoms): 8 s (2 bands, 89 irreducible k-points) and 9 s (3 bands, 210 irreducible k-points) on 4 vCPUs (AMD EPYC).", "Together these used 5.2 vCPU-minutes."]}}